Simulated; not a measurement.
{"formula": "Ba7P3N", "space_group": "Cmcm", "property": "band gap", "method": {"name": "HSE06, without phonons or spin–orbit coupling", "program": "dft", "known_error": "In our tests HSE06 left no gap in two magnets that are measured to have one of about 1 eV or more."}, "notes": ["The calculation keeps the crystal's symmetry, so it could miss a gap that needs orbitals or charges to order, or atoms to pair."], "caution": "The crystal's structure or ground state is in some doubt; see the notes after the results.", "values": {"band_gap_eV": 0.0}, "structure": {"cell": {"a": 14.922, "b": 9.489, "c": 10.712}, "sites": [["Ba", "4c", 0, 0.4188, 0.25], ["Ba", "8g", 0.13, 0.0193, 0.25], ["Ba", "16h", 0.1295, 0.3058, 0.5421], ["P", "4a", 0, 0, 0], ["P", "8g", 0.2049, 0.3255, 0.25], ["N", "4b", 0, 0.5, 0]], "relaxed_in": "r²SCAN+rVV10", "starting_structure": "a calculated one from the Alexandria database"}, "ground_state": {"method": "r²SCAN+rVV10", "program": "dft", "energy_above_hull_meV_per_atom": 40, "band_gap_eV": 0.0, "magnetic_order": "ferromagnetic", "kind_of_order_is_decided_in_this_method": false}, "notes_on_the_results": {"notes": ["The valence and conduction bands overlap, by at least 0.10 eV.", "It isn't counted as a half-metal in HSE06: the minority spin has a gap of 1.59 eV, but the Fermi level lies at or beyond its upper edge.", "The remaining notes are on the crystal's structure and ground state.", "The magnetic order is undecided, since a rougher run with opposed spins, which are slight within the atomic spheres, ended near or below parallel spins and wasn't followed up. DFT often gives a metal weak moments that the real one lacks, so this one's may not be real."]}, "run_times": {"this_property": ["HSE06 single point with band energies (22 atoms, 3×3×3 k-mesh, bands at 11 k-points, spin-polarised): 61 s on 32 vCPUs (AMD EPYC)."]}}